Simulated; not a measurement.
{"formula": "Y2TiPd9", "space_group": "P4/mmm", "property": "Bader charges", "method": {"name": "r²SCAN, with Bader's analysis of the density", "program": "our DFT code", "known_error": "In our tests on over 100 crystals, our DFT code's and VASP's mean charges of an element differed by 0.01 e in the median, and by about 0.3 e at most, in perchlorates, where our DFT code's match a calculation with all the electrons."}, "notes": ["Sites are numbered by element in the order of the structure's list, and are given only where an element's atoms differ by 0.05 e or more.", "A Bader charge is not an oxidation state: in a salt it's usually smaller, and in an alloy it also counts how the atoms share the space.", "Our own script averages the atoms' charges, and gives any maximum of the density on a bond between two like atoms of a non-metal or metalloid to those atoms.", "Electrons between the atoms, as in an electride, count as an atom's unless the density has a maximum there."], "values": {"mean_charges_e": {"Y": 1.73, "Ti": 1.59, "Pd": -0.56}, "charges_of_unlike_sites_e": {"Pd1": -0.43, "Pd2": -0.58, "Pd3": -0.62, "Pd4": -0.55}, "mean_basin_volumes_Å3": {"Y": 13.1, "Ti": 9.8, "Pd": 17.8}}, "structure": {"cell": {"a": 4.032, "c": 12.066}, "sites": [["Y", "2g", 0, 0, 0.3291], ["Ti", "1a", 0, 0, 0], ["Pd", "1c", 0.5, 0.5, 0], ["Pd", "2e", 0, 0.5, 0.5], ["Pd", "2h", 0.5, 0.5, 0.3265], ["Pd", "4i", 0, 0.5, 0.1519]], "relaxed_in": "r²SCAN", "starting_structure": "a calculated one from the Alexandria database"}, "ground_state": {"method": "r²SCAN", "program": "our DFT code", "energy_above_hull_meV_per_atom": 3, "magnetic_order": "none"}, "run_times": {"this_property": ["Our DFT code, r²SCAN single point with Bader charges (12 atoms, 432 k-points): 34 s on 4 vCPUs (AMD EPYC)."]}}